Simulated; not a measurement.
{"formula": "Au3In", "space_group": "Pmmn", "property": "electric field gradients and quadrupole couplings", "method": {"name": "r²SCAN", "program": "dft", "known_error": "These runs use's own PAW data, which differ from the ground state's."}, "notes": ["The gradients are for atoms at rest. Vzz is the tensor's principal value of largest size. A coupling is the size of eQVzz/h, for the isotope's tabulated quadrupole moment Q (Stone, IAEA, INDC(NDS)-0833, 2021). A site's number counts its element's sites in the structure's order.", "Spin–orbit coupling is left out, which can move the gradients at and beside Au and In. In our tests it moved some heavy elements' by next to nothing, and Bi's in Bi₂Se₃ by over half."], "caution": "Some of these results are doubtful; see the notes after them.", "values": {"sites": {"Au1": {"Vzz_1e21_V_per_m2": 4.81, "asymmetry": 0.86, "Vzz_axis": "along b (towards a neighbouring In)", "isotope": "197Au", "quadrupole_coupling_size_MHz": 63.7, "highest_NQR_line_MHz": 35.6}, "Au2": {"Vzz_1e21_V_per_m2": 1.86, "asymmetry": 0.47, "Vzz_axis": "at 55° to its shortest bond (to Au)", "isotope": "197Au", "quadrupole_coupling_size_MHz": 24.6, "highest_NQR_line_MHz": 12.7}, "In": {"Vzz_1e21_V_per_m2": -3.89, "asymmetry": 0.25, "isotope": "115In", "quadrupole_coupling_size_MHz": 72.7, "highest_NQR_line_MHz": 12.1}}}, "structure": {"origin_choice": 2, "cell": {"a": 4.729, "b": 6.001, "c": 5.186}, "sites": [["Au", "2a", 0.25, 0.25, 0.1626], ["Au", "4e", 0.25, 0.0017, 0.6658], ["In", "2b", 0.25, 0.75, 0.1702]], "relaxed_in": "r²SCAN", "starting_structure": "a measured one from the Crystallography Open Database"}, "ground_state": {"method": "r²SCAN", "program": "dft", "energy_above_hull_meV_per_atom": 1, "magnetic_order": "none"}, "notes_on_the_results": {"notes": ["At Au1, a coarser mesh of k-points changes the gradient by 5%.", "At Au2, a coarser mesh of k-points changes the gradient by 18%.", "By Löwdin's projections in the DFT code, Au1's d orbitals hold 9.73 electrons, and dxy + dx²−y² − (dxz + dyz)/2 − dz² is +0.01, with z along the axis of Vzz; Au2's d orbitals hold 9.73 electrons, and dxy + dx²−y² − (dxz + dyz)/2 − dz² is +0.01, with z along the axis of Vzz. These counts move charge from anions to cations, so they compare only between sites with like neighbours, and to about 0.03 electron. A positive imbalance makes Vzz more positive, but uneven p orbitals, which aren't counted, often outweigh it.", "The gradient at Au1 and Au2 is less sure than the known error says. Those of linear gold(I) were 11 to 38% too small, and those of square-planar gold(III) up to 1.9 mm/s off, most of all where the measured one is near zero.", "At In, a coarser mesh of k-points may change the gradient by up to a quarter, or by 0.04 × 10²¹ V/m² where it is small.", "Where the asymmetry is near 1, Vzz's sign and axis say little.", "The remaining notes are on the crystal's structure and ground state.", "Learned potentials relaxed some other structures of this formula and put them higher, and DFT didn't calculate them, so one may still be lower."]}, "run_times": {"this_property": ["r²SCAN single point with electric field gradients (8 atoms, 2,640 k-points): 99 s on 4 vCPUs (Intel Xeon).", "r²SCAN single point with electric field gradients on a coarser k-mesh as a check (8 atoms, 1,260 k-points): 26 s on 4 vCPUs (Intel Xeon).", "r²SCAN single point (8 atoms, 588 k-points): 16 s on 4 vCPUs (AMD EPYC).", "Together these used 9.4 vCPU-minutes."]}}